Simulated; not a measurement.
{"formula": "K3BS3O12", "space_group": "Ibca", "property": "spin–orbit splittings at the band edges", "method": {"name": "r²SCAN with spin–orbit coupling", "program": "dft", "known_error": "In our tests on 11 semiconductors with no atom heavier than tellurium, r²SCAN's split-off energies were typically 5% under the measured ones (in Carrier and Wei, arXiv:cond-mat/0403409), while its gaps are usually too narrow, and its spin splittings have had only one test against measurement (Sakano et al., arXiv:1205.3005)."}, "notes": ["The bands, and so the gap, were made self-consistent with spin–orbit coupling, with no atom moved.", "The crystal has an inversion, which with time reversal keeps every level twofold, so no band's spins are split.", "The remaining notes are on the crystal's structure and ground state.", "The gap in r²SCAN is typically 20 to 30% too narrow, by our tests."], "structure": {"cell": {"a": 7.039, "b": 14.301, "c": 22.535}, "sites": [["K", "8d", 0.25, 0.0576, 0], ["K", "16f", 0.1411, 0.115, 0.3208], ["B", "8e", 0, 0.25, 0.0831], ["S", "8d", 0.25, 0.3139, 0], ["S", "16f", 0.1485, 0.1212, 0.1573], ["O", "16f", 0.0144, 0.1642, 0.6159], ["O", "16f", 0.0405, 0.0773, 0.2047], ["O", "16f", 0.0982, 0.1319, 0.4744], ["O", "16f", 0.1744, 0.2431, 0.0453], ["O", "16f", 0.2304, 0.1975, 0.8233], ["O", "16f", 0.2483, 0.0534, 0.1202]], "relaxed_in": "r²SCAN", "starting_structure": "a calculated one from the Materials Project"}, "values": {"r²SCAN_gap_without_the_coupling_eV": 6.15, "r²SCAN_gap_with_the_coupling_eV": 6.15, "valence_top_at": "Γ", "conduction_bottom_at": "Γ", "valence_spin_splitting_meV": 0, "valence_spin_splitting_coefficient_α_eV_Å": 0, "conduction_spin_splitting_meV": 0, "conduction_spin_splitting_coefficient_α_eV_Å": 0}, "ground_state": {"method": "r²SCAN", "program": "dft", "energy_above_hull_meV_per_atom": 0, "magnetic_order": "none"}, "notes_on_the_results": {"notes": ["Without the coupling, neither edge is a threefold level that lies clear of the other bands, so no split-off energy is given."]}, "run_times": {"this_property": ["r²SCAN+SOC single point with band energies (76 atoms, 12 k-points, with a search for the band edges over many further k-points): 6.5 min on 16 vCPUs (Intel Xeon)."]}}